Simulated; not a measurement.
{"formula": "ZrRu3B", "space_group": "Pm-3m", "property": "Bader charges", "method": {"name": "r²SCAN, with Bader's analysis of the density", "program": "our DFT code", "known_error": "In our tests on over 100 crystals, our DFT code's and VASP's mean charges of an element differed by 0.01 e in the median, and by about 0.3 e at most, in perchlorates, where our DFT code's match a calculation with all the electrons."}, "notes": ["A Bader charge is not an oxidation state: in a salt it's usually smaller, and in an alloy it also counts how the atoms share the space.", "Our own script averages the atoms' charges, and gives any maximum of the density on a bond between two like atoms of a non-metal or metalloid to those atoms.", "Electrons between the atoms, as in an electride, count as an atom's unless the density has a maximum there."], "structure": {"cell": {"a": 4.103}, "sites": [["Zr", "1a", 0, 0, 0], ["Ru", "3c", 0, 0.5, 0.5], ["B", "1b", 0.5, 0.5, 0.5]], "relaxed_in": "r²SCAN", "starting_structure": "a calculated one, made by putting other elements into a structure from the Materials Project or the Crystallography Open Database and relaxing it with the learned potential PET-OMat"}, "values": {"mean_charges_e": {"Zr": 1.76, "Ru": -0.49, "B": -0.28}, "mean_basin_volumes_Å3": {"Zr": 12.7, "Ru": 16.7, "B": 6.4}}, "ground_state": {"method": "r²SCAN", "program": "our DFT code", "energy_above_hull_meV_per_atom": 8, "magnetic_order": "none"}, "run_times": {"this_property": ["Our DFT code, r²SCAN single point with Bader charges (5 atoms, 1,372 k-points): 17 s on 4 vCPUs (AMD EPYC)."]}}